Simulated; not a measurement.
{"film": "amorphous Zn₂SiO₄", "guest": "Ir", "charge": "+1", "method": "Plane-wave PAW DFT in our DFT code, at Γ, in fixed periodic cells with one added atom of the guest. Many starts were proposed by a learned potential, and r²SCAN found every structure here, with a cutoff of 330 eV, coarse grids and a held total spin. Energies are single points at those structures, with a free spin and the program's search for lower electronic states, in r²SCAN, r²SCAN+rVV10 and PBEsol at 570 eV, and in HSE06 and DD-PBE0 at 510 eV. (The cutoffs are smooth, and the program's warnings quote their upper ends, 10% higher.) Another method may prefer another site, spin or path than r²SCAN's. DD-PBE0 is PBE0 with 1/ε∞ of exact exchange, here 0.32. A full shell with a wide gap was tested for a magnetic state only in r²SCAN. There is no spin–orbit coupling, and no thermal or zero-point term. A cell's highest filled and lowest empty Kohn–Sham levels are given where they lie at the guest, shifted for its images, which can put them outside the gap.", "cells": "The film is modelled by 5 periodic cells, with no surface, which were chosen from 8 for a low energy and a wide gap. They were quenched from the melt, with springs to keep hot anions from pairing: 5 by the learned potential NEP89, under 1 GPa, at a median of about 8 K/ps. The learned potential PET-MAD-S 1.6 then annealed each briefly and kept whichever of 320 or more local disturbances lowered it, and r²SCAN+rVV10 relaxed it to zero stress. This record uses 2 of them.", "check_against_measurements": "This film and charge haven't been checked. In the method's main check, which it missed, singly charged ions' barriers in SiO₂ and As₂Se₃ were about a quarter too low. Six looser comparisons were from 56% too low to 31% too high, and four disputed or doubtful measurements were missed by factors of 2 to 9.", "known_errors": "Cells' barriers scatter by a median 21% of their mean. A missed chain leaves a barrier too high, and a missed site too low. Searched twice as hard from another seed, 11 barriers under 2.8 eV moved by a mean of 7% (37% at worst). Higher ones are usually too high: 11 moved by a mean of 12% (39% at worst), mostly downwards. The RPA, at r²SCAN's structures, differed from 113 full shells' barriers by a mean of 4%, and VASP's r²SCAN from 14 barriers by 1%. In cells four times as large, 9 barriers at charge +1 moved by a mean of 1.4%, and 3 other saddles weren't found again. Real films have rarer and deeper traps, and other defects, than a few small cells do.", "film_alone": {"atoms_in_a_cell": {"O": 64, "Si": 16, "Zn": 32}, "density_g_per_cm3": 4.56, "r²SCAN_permittivity_at_Γ_as_a_median_of_three_cells": {"static": 9.92, "optical": 3.15}, "gap_at_Γ_eV": {"r²SCAN": 2.85, "r²SCAN+rVV10": 2.79, "PBEsol": 2.27, "HSE06": 4.15, "DD-PBE0": 5.62}}, "definitions": "A cell's barrier is the highest top on the lowest chain of hops found that takes the guest from its lowest site to a site at least 10 Å away, and counts from the lowest site. The search, in r²SCAN, pulled the guest from the low sites in many directions, ran elastic bands between some of them, converged the saddles that mattered, and relaxed to both sides of each. The other methods were run only at the first site and r²SCAN's one or two highest tops, so they can miss their own highest. It's that atom's own barrier, with no field and no other defect. The charge is the whole cell's, and the barrier has no correction for its images. The film's strain energy is that of its atoms as they stand, with the guest taken away, over the untouched film. Its lasting change compares the last site with the first, each emptied and relaxed. Two of the film's atoms count as bonded up to 0.33 Å over their covalent radii's sum, unless both are Si, Ge, B or P and they share two or more N, O or C neighbours. A bond is listed as broken or made only if their distance also changes by over 0.5 Å, and a metal's contacts with metals, Si or Ge aren't listed.", "this_charge's_mean_energy_over_the_stablest_at_mid-gap_eV": {"r²SCAN": 0.0, "HSE06": 0.07}, "mean_barrier_eV": {"r²SCAN": 3.42, "r²SCAN+rVV10": 3.41, "PBEsol": 3.38, "HSE06": 3.56, "DD-PBE0": 3.65}, "methods_spread_percent_of_r²SCAN's": 8, "methods_agree_on_the_cells'_order": true, "rates": {"about": "log₁₀ of the rate a second of such a move, from each method's mean barrier, with an assumed prefactor of 10¹³ a second, no field, and the film and the charge unchanged. An error of 0.2 eV is 1.5 powers of ten at 400 °C.", "100 °C": {"r²SCAN": -33.2, "r²SCAN+rVV10": -33.1, "PBEsol": -32.7, "HSE06": -35.1, "DD-PBE0": -36.3, "r²SCAN's_slowest_and_fastest_cells": [-33.3, -33.2]}, "400 °C": {"r²SCAN": -12.6, "r²SCAN+rVV10": -12.5, "PBEsol": -12.3, "HSE06": -13.7, "DD-PBE0": -14.3, "r²SCAN's_slowest_and_fastest_cells": [-12.7, -12.6]}}, "by_cell": {"cell 1": {"search": "20 paths that a learned potential proposed, 631 pulls (7 of them drawing together atoms of the film that had lost a bond) and 29 bands met 492 sites and 98 converged saddles, in 33,752 force calls, of which the last 7,711 gained little or nothing. It had gone on from a lower site that was found after it first ended.", "barrier_eV": {"r²SCAN": 3.43, "r²SCAN+rVV10": 3.42, "PBEsol": 3.35, "HSE06": 3.54, "DD-PBE0": 3.6}, "r²SCAN": {"lowest_site": {"film's_bonds_changed": {"broken": {"Zn–O": 4, "Si–O": 1}, "made": {"Zn–O": 7, "Si–O": 1}}, "neighbours_Å": "O 2.04, O 2.07, O 2.14, O 2.14, Zn 2.48, Zn 2.49", "guest's_Bader_charge_e": 0.62, "cell's_moment_μB": 0, "highest_filled_level": {"over_the_film's_valence_edge_eV": 0.93, "share_on_the_guest": 0.68}, "film's_strain_energy_eV": 2.56, "atoms_within_3.6_Å_of_the_guest_xyz": "O 1.85 -0.85 0.11; O 1.05 1.74 0.41; O -1.80 1.11 -0.32; O -0.76 -1.97 -0.36; Zn -0.96 -0.39 2.25; Zn -0.92 0.56 -2.25; Zn 2.66 0.93 -0.51; Si 1.93 -1.58 1.58; O 0.45 -2.22 1.94; Si -3.03 0.03 -0.56; Si -0.28 -3.09 0.73; O -2.52 -0.65 -1.98; O 0.49 -0.25 -3.27; O -3.23 -0.93 0.68; Si 1.12 3.35 0.17"}, "highest_top": {"distance_from_the_lowest_site_Å": 7.6, "film's_bonds_changed_since_then": {"broken": {"Zn–O": 9, "Si–O": 1}, "made": {"Zn–O": 7, "Si–O": 1}}, "neighbours_Å": "O 1.99, O 2.04, O 2.10, Zn 2.56, Zn 2.62, O 2.66", "guest's_Bader_charge_e": 0.43, "cell's_moment_μB": 0.0, "guest's_Hirshfeld_moment_μB": 0.03, "highest_filled_level": {"over_the_film's_valence_edge_eV": 1.24, "share_on_the_guest": 0.62}, "film's_strain_energy_eV": 2.71, "atoms_within_3.6_Å_of_the_guest_xyz": "O -0.38 0.11 1.95; O 1.39 -1.30 -0.73; O 0.84 1.08 -1.59; Zn 2.51 0.38 -0.33; Zn -2.29 -0.02 -1.27; Si -0.09 2.40 -1.13; O -1.62 1.96 -0.77; Si 1.07 0.67 2.61; O 2.34 0.81 1.56; Zn 0.64 -0.46 -2.88; Zn -2.31 -0.67 1.92; Si 1.53 -2.82 -0.10; O 0.63 3.22 0.07; O -1.29 -0.15 -3.07; O -1.49 -2.40 1.90; Zn -1.26 1.91 2.56; O -3.29 -1.12 0.20"}, "hops": [{"top_eV": 2.43, "neighbours_at_the_top_Å": "O 1.85, O 1.97, O 2.34, Zn 2.54, Zn 2.60", "next_site_eV": 0.85, "neighbours_there_Å": "O 2.05, O 2.06, O 2.13, O 2.21, Zn 2.40, Zn 2.47", "guest_moves_Å": 2.3, "film's_largest_move_Å": 2.1, "lesser_sites_passed": 5}, {"top_eV": 3.31, "neighbours_at_the_top_Å": "O 2.01, O 2.02, O 2.05, Zn 2.51, Zn 2.56, Zn 2.58, O 2.63", "next_site_eV": 1.61, "neighbours_there_Å": "O 2.07, O 2.08, O 2.10, O 2.10, Zn 2.49, Zn 2.56", "guest_moves_Å": 4.0, "film's_largest_move_Å": 1.5, "lesser_sites_passed": 8}, {"top_eV": 2.53, "neighbours_at_the_top_Å": "O 1.88, O 1.94, Zn 2.40, O 2.64, Zn 2.69", "next_site_eV": 0.46, "neighbours_there_Å": "O 2.04, O 2.06, O 2.12, O 2.15, Zn 2.69, Zn 2.78", "guest_moves_Å": 2.1, "film's_largest_move_Å": 1.7, "lesser_sites_passed": 1}, {"top_eV": 3.43, "neighbours_at_the_top_Å": "O 1.99, O 2.04, O 2.10, Zn 2.56, Zn 2.62, O 2.66", "next_site_eV": 1.98, "neighbours_there_Å": "O 2.04, O 2.04, O 2.19, O 2.22, Zn 2.45, O 2.54, Zn 2.62", "guest_moves_Å": 2.7, "film's_largest_move_Å": 1.9, "lesser_sites_passed": 3}, {"top_eV": 3.14, "neighbours_at_the_top_Å": "O 1.86, O 1.93, Zn 2.41, Zn 2.56", "next_site_eV": 2.63, "neighbours_there_Å": "O 2.05, O 2.07, O 2.09, O 2.25, Zn 2.36, Zn 2.52", "guest_moves_Å": 1.6, "film's_largest_move_Å": 1.2, "lesser_sites_passed": 2}, {"top_eV": 3.39, "neighbours_at_the_top_Å": "O 1.99, O 2.03, O 2.13, Zn 2.31", "next_site_eV": 2.93, "neighbours_there_Å": "O 2.06, O 2.09, O 2.12, O 2.12, Zn 2.31, Zn 2.50", "guest_moves_Å": 0.9, "film's_largest_move_Å": 0.7}], "film's_bonds_changed_at_the_end": {"broken": {"Zn–O": 10, "Si–O": 1}, "made": {"Zn–O": 7, "Si–O": 1}}, "lasting_change_in_the_film_eV": -0.57}}, "cell 2": {"search": "27 paths that a learned potential proposed, 987 pulls (7 of them drawing together atoms of the film that had lost a bond) and 14 bands met 637 sites and 158 converged saddles, in 46,183 force calls, of which the last 7,587 gained little or nothing. It had gone on from a lower site that was found after it first ended.", "barrier_eV": {"r²SCAN": 3.42, "r²SCAN+rVV10": 3.41, "PBEsol": 3.41, "HSE06": 3.58, "DD-PBE0": 3.69}, "r²SCAN": {"lowest_site": {"film's_bonds_changed": {"broken": {"Zn–O": 18, "Si–O": 1}, "made": {"Zn–O": 15, "Si–O": 2}}, "neighbours_Å": "O 2.02, O 2.07, O 2.08, O 2.14, Zn 2.48, Zn 2.63", "guest's_Bader_charge_e": 0.59, "cell's_moment_μB": 0, "highest_filled_level": {"over_the_film's_valence_edge_eV": 1.6, "share_on_the_guest": 0.66}, "film's_strain_energy_eV": 3.22, "atoms_within_3.6_Å_of_the_guest_xyz": "O 1.88 -0.68 -0.30; O -1.85 0.91 -0.01; O 0.22 0.91 1.86; O 0.08 -0.78 -1.99; Zn -1.58 -1.59 -1.05; Zn -0.54 -2.22 1.31; Zn 2.66 1.11 -0.06; Si 1.65 -1.48 -1.86; Si -1.79 2.51 -0.20; O -0.69 2.81 -1.35; Zn -3.03 0.06 1.21; Si -0.63 0.43 3.19; O -0.67 -3.20 -0.52; Zn 0.88 2.85 1.62; O -2.54 -1.90 1.60; O 2.01 2.94 -0.01; O -0.31 -1.16 3.39"}, "highest_top": {"distance_from_the_lowest_site_Å": 2.9, "film's_bonds_changed_since_then": {"broken": {"Zn–O": 3}, "made": {"Zn–O": 3}}, "neighbours_Å": "O 1.99, O 2.04, O 2.11, Zn 2.42, O 2.49, Zn 2.51, Zn 2.68", "guest's_Bader_charge_e": 0.45, "cell's_moment_μB": 0, "highest_filled_level": {"over_the_film's_valence_edge_eV": 1.77, "share_on_the_guest": 0.67}, "film's_strain_energy_eV": 4.51, "atoms_within_3.6_Å_of_the_guest_xyz": "O -1.70 0.68 -0.78; O -0.68 -1.41 -1.31; O 0.99 1.33 1.31; Zn 0.59 -2.34 0.19; O 2.21 -1.14 -0.12; Zn -0.61 2.27 -0.90; Zn 1.95 -0.35 1.73; Zn -1.04 -0.64 2.38; Si -1.47 -0.27 -2.27; O 0.67 -1.65 2.29; O -0.30 0.74 -2.94; O 1.26 2.41 -1.74; Si 1.24 1.20 -2.88; Si 3.18 -0.23 -1.09; O 2.35 0.10 -2.47; Si 0.61 1.98 2.74; O -2.38 1.86 1.84"}, "hops": [{"top_eV": 1.12, "neighbours_at_the_top_Å": "O 1.82, O 1.93, Zn 2.61, Zn 2.78, Zn 3.11", "next_site_eV": 0.89, "neighbours_there_Å": "O 2.02, O 2.05, O 2.14, O 2.29, Zn 2.39, Zn 2.51", "guest_moves_Å": 2.0, "film's_largest_move_Å": 0.9, "lesser_sites_passed": 1}, {"top_eV": 3.42, "neighbours_at_the_top_Å": "O 1.99, O 2.04, O 2.11, Zn 2.42, O 2.49, Zn 2.51, Zn 2.68", "next_site_eV": 2.43, "neighbours_there_Å": "O 1.90, O 2.04, O 2.09, Zn 2.38, Zn 2.46", "guest_moves_Å": 4.0, "film's_largest_move_Å": 1.1, "lesser_sites_passed": 3}, {"top_eV": 2.41, "neighbours_at_the_top_Å": "O 1.86, O 1.95, Zn 2.51, Zn 2.56", "next_site_eV": 2.0, "neighbours_there_Å": "O 1.91, O 2.01, O 2.20, Zn 2.53, Zn 2.65", "guest_moves_Å": 1.3, "film's_largest_move_Å": 1.1, "lesser_sites_passed": 1}, {"top_eV": 3.36, "neighbours_at_the_top_Å": "O 2.03, O 2.06, O 2.17, Zn 2.51, O 2.64", "next_site_eV": 1.8, "neighbours_there_Å": "O 2.07, O 2.15, O 2.15, O 2.17, Zn 2.63", "guest_moves_Å": 2.1, "film's_largest_move_Å": 1.8, "lesser_sites_passed": 3}, {"top_eV": 3.05, "neighbours_at_the_top_Å": "O 1.89, O 1.93, Zn 2.61, Zn 3.04", "next_site_eV": 2.3, "neighbours_there_Å": "O 2.07, O 2.14, O 2.17, O 2.24, Zn 2.38, Zn 2.81", "guest_moves_Å": 1.4, "film's_largest_move_Å": 1.2, "lesser_sites_passed": 1}, {"top_eV": 3.12, "neighbours_at_the_top_Å": "O 1.96, O 1.99, O 2.18, Zn 2.46, Zn 2.60, Zn 2.63", "next_site_eV": 0.72, "neighbours_there_Å": "O 2.04, O 2.08, O 2.12, O 2.17, Zn 2.46", "guest_moves_Å": 3.6, "film's_largest_move_Å": 3.0, "lesser_sites_passed": 8}], "film's_bonds_changed_at_the_end": {"broken": {"Zn–O": 14, "Si–O": 1}, "made": {"Zn–O": 11}}, "lasting_change_in_the_film_eV": 0.99}}}, "doubts": ["Some of these results are doubtful; see the notes after them."], "notes_on_the_results": {"doubts": ["In cell 2 the guest leaves the film damaged, so a lower way probably exists, which may be a collective one."]}, "run_times": ["further relaxations at one charge, in r²SCAN at the searches' cutoff, in our DFT code, 2 runs (113 atoms): 98 to 100 s each on one H100.", "a stretch of the search for hops, in r²SCAN at the searches' cutoff, in our DFT code, 8 runs (113 atoms): 373 to 2,688 s each on one H100.", "searches for saddles and their ends with a learned potential, and not DFT, 8 runs (113 atoms): 298 to 643 s each on one shared H100.", "saddles from proposed paths, in r²SCAN at the searches' cutoff, in our DFT code, 4 runs (113 atoms): 265 to 356 s each on one H100.", "relaxations of the film with the guest taken out, in r²SCAN at the searches' cutoff, in our DFT code, 4 runs (112 atoms): 199 to 331 s each on 4 vCPUs (AMD EPYC 9755).", "single points in r²SCAN, with the search for lower states, in our DFT code, 9 runs (112 to 113 atoms): 47 to 1,315 s each on 8 vCPUs (AMD EPYC 9755).", "bands that could complete a lower chain, in r²SCAN at the searches' cutoff, in our DFT code, 2 runs (113 atoms): 34 to 79 s each on one H100.", "single points in r²SCAN, then r²SCAN+rVV10, then PBEsol, with the search for lower states, in our DFT code, 6 runs (113 atoms): 185 to 888 s each on 8 vCPUs (AMD EPYC 9755).", "single points in HSE06, then DD-PBE0, with the search for lower states, in our DFT code, 6 runs (113 atoms): 30 to 91 s each on one H100."]}